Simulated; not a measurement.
{"formula": "Sr3Zn8Ga3", "space_group": "C2/m", "property": "Bader charges", "method": {"name": "r²SCAN, with Bader's analysis of the density", "program": "our DFT code", "known_error": "In our tests on over 100 crystals, our DFT code's and VASP's mean charges of an element differed by 0.01 e in the median, and by about 0.3 e at most, in perchlorates, where our DFT code's match a calculation with all the electrons."}, "notes": ["Sites are numbered by element in the order of the structure's list, and are given only where an element's atoms differ by 0.05 e or more.", "A Bader charge is not an oxidation state: in a salt it's usually smaller, and in an alloy it also counts how the atoms share the space.", "Our own script averages the atoms' charges, and gives any maximum of the density on a bond between two like atoms of a non-metal or metalloid to those atoms.", "Electrons between the atoms, as in an electride, count as an atom's unless the density has a maximum there."], "structure": {"cell": {"a": 16.179, "b": 4.47, "c": 9.406, "beta": 124.79}, "sites": [["Sr", "2a", 0, 0, 0], ["Sr", "4i", 0.3026, 0, 0.3028], ["Zn", "4i", 0.1323, 0, 0.8518], ["Zn", "4i", 0.1389, 0, 0.4148], ["Zn", "4i", 0.3376, 0, 0.9845], ["Zn", "4i", 0.4994, 0, 0.2934], ["Ga", "2c", 0, 0, 0.5], ["Ga", "4i", 0.3385, 0, 0.703]], "relaxed_in": "r²SCAN", "starting_structure": "a calculated one from the Alexandria database"}, "values": {"mean_charges_e": {"Sr": 1.32, "Zn": -0.28, "Ga": -0.57}, "charges_of_unlike_sites_e": {"Zn1": -0.32, "Zn2": -0.26, "Zn3": -0.38, "Zn4": -0.16, "Ga1": -0.51, "Ga2": -0.6}, "mean_basin_volumes_Å3": {"Sr": 18.4, "Zn": 19.4, "Ga": 23.0}}, "ground_state": {"method": "r²SCAN", "program": "our DFT code", "energy_above_hull_meV_per_atom": 78, "magnetic_order": "none"}, "run_times": {"this_property": ["Our DFT code, r²SCAN single point with Bader charges (14 atoms, 324 k-points): 21 s on 16 vCPUs (AMD EPYC)."]}}